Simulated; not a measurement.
{"formula": "LaMnAl11O19", "space_group": "P6_3mc", "property": "effective masses", "method": {"name": "r²SCAN+U without spin–orbit coupling or phonons, as the bare bands' conductivity masses, averaged over each edge's carriers at 300 K", "program": "The DFT code and BoltzTraP2 26.3.1"}, "notes": ["A carrier's mass is the harmonic mean over directions.", "The distance to the next band is the least at one k-point, among the states within 0.1 eV of the edge.", "The masses are averaged over magnetic domains.", "The moments are held in their order, which a real crystal may have lost at 300 K. Another order, even of nearly the same energy, can halve or double a heavy mass.", "Values are capped at 50 mₑ. A heavier mass is only rough, and the interpolation's noise can make it far too light.", "These masses can depend strongly on the U, and with the same U two codes differed by a quarter in one of our tests. Real carriers in such a crystal may hop as small polarons, which are left out.", "The remaining notes are on the crystal's structure and ground state.", "In our tests on oxides of divalent Mn or Ni, the gap in r²SCAN with a U was mostly too narrow, by up to 1.8 eV.", "r²SCAN+U can choose the wrong magnetic order, or give one to a crystal that really has none."], "caution": "Some of these results are doubtful; see the notes after them.", "structure": {"cell": {"a": 5.602, "c": 22.21}, "sites": [["La", "2b", "1/3", "2/3", -0.0017], ["Mn", "2b", "1/3", "2/3", 0.2719], ["Al", "2a", 0, 0, 0.2499], ["Al", "2a", 0, 0, 0.4835], ["Al", "2b", "1/3", "2/3", 0.4352], ["Al", "2b", "1/3", "2/3", 0.5559], ["Al", "2b", "1/3", "2/3", 0.7219], ["Al", "6c", 0.1668, 0.8332, 0.8548], ["Al", "6c", 0.1683, 0.8317, 0.138], ["O", "2a", 0, 0, 0.1016], ["O", "2a", 0, 0, 0.4012], ["O", "2b", "1/3", "2/3", 0.1816], ["O", "2b", "1/3", "2/3", 0.8036], ["O", "6c", 0.145, 0.855, 0.3047], ["O", "6c", 0.1567, 0.8433, 0.6963], ["O", "6c", 0.1804, 0.8196, 0.4958], ["O", "6c", 0.4935, 0.5065, 0.8984], ["O", "6c", 0.4967, 0.5033, 0.0943]], "relaxed_in": "r²SCAN+U (U = 1.7 eV on Mn)", "starting_structure": "a guess, made by putting other elements into another crystal's structure, and relaxing or resizing it with learned potentials"}, "values": {"electron_mass_mₑ": "over 50", "electron_masses_by_direction_mₑ": {"in the ab plane": "over 50", "along c": "over 50"}, "electron_density_of_states_mass_mₑ": 30, "effective_density_of_conduction_states_at_300_K_per_cm3": 4e+21, "distance_to_the_next_conduction_band_of_its_spin_eV": 0.0, "hole_mass_mₑ": 3.2, "hole_masses_by_direction_mₑ": {"in the ab plane": 2.1, "along c": "over 50"}, "hole_density_of_states_mass_mₑ": 6.4, "effective_density_of_valence_states_at_300_K_per_cm3": 4.1e+20, "distance_to_the_next_valence_band_of_its_spin_eV": 0.0}, "ground_state": {"method": "r²SCAN+U", "program": "dft", "energy_above_hull_meV_per_atom": 0, "magnetic_order": "antiferromagnetic"}, "notes_on_the_results": {"notes": ["Electrons: 54 mₑ in the ab plane and over 6700 along c, with a harmonic mean of 81. Their density-of-states mass, with all bands and valleys, is 29.6 mₑ. Two bands of one spin meet at the edge, to within 5 meV.", "Holes: 2.11 mₑ in the ab plane and 21000 along c, with a harmonic mean of 3.17. Their density-of-states mass, with all bands and valleys, is 6.42 mₑ. Two bands of one spin meet at the edge, to within 5 meV.", "The magnetic cell is twice as large as the crystal's primitive cell. That folds the bands, so the next band can be the same one, brought from another wavevector."], "on_the_method": {"known_error": "We have no test on magnets or on bands as narrow as its electrons' and holes', whose masses depend strongly on the functional and the U, and whose real carriers often hop as small polarons."}}, "run_times": {"this_property": ["r²SCAN+U single point with band energies, 10 runs (128 atoms, 48 k-points, spin-polarised): from 2.3 min (bands at 1 k-point) to 15 min (bands at 108 k-points) on 16 vCPUs (AMD EPYC), summing to 1.7 h.", "BoltzTraP2, band interpolation and Boltzmann transport (128 atoms, 68 bands, 185 irreducible k-points): 9 s on 4 vCPUs (Intel Xeon).", "Together these used 27 vCPU-hours."]}}